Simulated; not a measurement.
{"formula": "Ba5SrO6", "space_group": "C2/m", "property": "point defect", "of": {"defect": "O vacancy", "site": ["O", "8j", 0.2415, 0.3398, 0.7439]}, "method": {"name": "DD-RSH-CAM supercell at one k-point, with the atoms held where r²SCAN left them after a search in PBEsol, and corrected for its size", "program": "VASP 6.6.1, with our DFT code for the band gap and the permittivities, and pydefect 0.10.1 for the correction", "known_error": "Seven anion vacancies' levels were 0.2 eV from measured ones on average."}, "notes": ["In our tests on nine oxides of Zn, Cd or main-group metals, DD-RSH-CAM's gap was always wider than the measured one, by 0.7 eV on average. So this gap may be too wide, and levels may lie nearer one edge or both than is given.", "The remaining notes are on the crystal's structure and ground state.", "The gap in r²SCAN is typically 20 to 30% too narrow, by our tests."], "caution": "Some of these results are doubtful; see the notes after them.", "structure": {"cell": {"a": 6.717, "b": 11.636, "c": 6.706, "beta": 109.49}, "sites": [["Ba", "2a", 0, 0, 0], ["Ba", "4g", 0, 0.3355, 0], ["Ba", "4h", 0, 0.1672, 0.5], ["Sr", "2d", 0, 0.5, 0.5], ["O", "4i", 0.2611, 0, 0.7452], ["O", "8j", 0.2415, 0.3398, 0.7439]], "relaxed_in": "r²SCAN", "starting_structure": "a calculated one from the Alexandria database"}, "values": {"host_band_gap_eV": 4.78, "stable_charges": [2, 1, 0], "further_charges_may_be_stable": true, "transition_levels": [{"charges": "+2/+1", "above_valence_band_eV": 3.23, "below_conduction_band_eV": 1.55}, {"charges": "+1/0", "above_valence_band_eV": null, "below_conduction_band_eV": null}]}, "ground_state": {"method": "r²SCAN", "program": "our DFT code", "energy_above_hull_meV_per_atom": 13, "magnetic_order": "none"}, "notes_on_the_results": {"notes": ["Charges from +2 to 0 were calculated, in a supercell of 48 atoms whose images lie 10.3 Å apart. There, at one mean-value k-point, away from Γ, VASP relaxed six defect structures with PBEsol, and then, with r²SCAN, the best at each charge that the defect held. A relaxation stops, often at its first step in the second functional, once it is predicted to gain under 4 meV more in the first or 8 meV in the second, and that gain is counted. One that runs out of steps may have up to 50 meV left. The size correction (after Kumagai and Oba) uses a static permittivity of 47 to 50 by axis. Of two sites it is on the one that is lowest at a charge of +2, by 0.11 eV in PBEsol. Its other charges were started only there, and on another site its levels may differ.", "VASP then ran DD-RSH-CAM on three of the defect's structures and on the perfect cell, with the atoms held. Those are the states that were stable in r²SCAN or might become so, and the hybrid hasn't tested any other charge. The valence-band top is the perfect cell's highest level, moved by r²SCAN's step from its k-point to the true top, and the gap of 4.8 eV is DD-RSH-CAM's by our DFT code. DD-RSH-CAM's share of exact exchange falls from 100% at short range to 26% at long range, which is the inverse of the crystal's electronic permittivity, and is half way between at 0.4 Å.", "A carrier that is widely spread in r²SCAN isn't shown to be localised in the hybrid. In so small a cell its exchange with itself and the size correction then make its level too deep, so that isn't settled.", "As the Fermi level rises through the gap, the defect's charge goes from +2 to +1, then 0. (+2/+1) lies 3.23 eV above the valence-band top and 1.55 eV below the conduction-band bottom. (+1/0) isn't settled, and came out 4.54 eV above the valence-band top and 0.24 eV below the conduction-band bottom. No negative state was found to be stable in the gap.", "Counting from the valence-band top, the study from r²SCAN's energies, in HSE06's gap of 3.5 eV, has (+2/+1) at 2.49 eV; (+1/0) not settled. That puts (+2/+1) 0.99 eV below HSE06's conduction-band bottom.", "At a charge of +2, its nearest Sr (at first 2.65 Å away) moves about 0.25 Å outwards, and its 5 nearest Ba (at first 2.73 to 2.85 Å away) move about 0.15 Å outwards. At a charge of +1, with one unpaired electron and 73% of the atoms' spin on five Ba and one Sr, its nearest Sr (at first 2.65 Å away) moves about 0.15 Å outwards, and its 5 nearest Ba (at first 2.73 to 2.85 Å away) move about 0.1 Å outwards. At a charge of 0, its nearest Sr (at first 2.65 Å away) moves about 0.15 Å outwards, and its 5 nearest Ba (at first 2.73 to 2.85 Å away) move about 0.1 Å outwards.", "No run was made at a negative charge, since the search stops where PBEsol shows no level of the defect's own for more electrons, so such a state isn't ruled out."]}, "run_times": {"this_property": ["Our DFT code, r²SCAN DFPT permittivity and Born charges with their ground state (12 atoms, 4×4×4 k-mesh, further k-points of its own for the field's response): 17 s on 16 vCPUs (AMD EPYC).", "Our DFT code, RPA@r²SCAN dielectric matrix at one q-point with its ground state (12 atoms, 3 k-points, 1,031 empty bands, 150 eV screening cutoff): 17 s on 16 vCPUs (AMD EPYC).", "Our DFT code, DD-RSH-CAM single point (12 atoms, 36 k-points): 59 s on 16 vCPUs (AMD EPYC).", "Our DFT code, DD-RSH-CAM's screened stand-in single point with band energies (12 atoms, 36 k-points, bands at 1 k-point): 68 s on 16 vCPUs (AMD EPYC).", "Our DFT code, r²SCAN single point (12 atoms, 36 k-points): 8 s on 4 vCPUs (Intel Xeon 6975P-C).", "Our DFT code, HSE06 single point with band energies (12 atoms, 36 k-points, bands at 1 k-point): 40 s on 16 vCPUs (AMD EPYC).", "Our DFT code, r²SCAN single point with band energies (12 atoms, 100 k-points, bands at 4 k-points): 15 s on 4 vCPUs (Intel Xeon Platinum 8124M).", "Our DFT code, r²SCAN DFPT Γ-point phonons, permittivity and Born charges with their ground state (12 atoms, 4×4×4 k-mesh, further k-points of its own for the field's response): 95 s on 4 vCPUs (Intel Xeon 6975P-C).", "pydefect, finite-size charge corrections, 8 runs: 2 s each on 4 vCPUs (AMD EPYC), summing to 16 s.", "Its runs, timed or not, include those on the perfect crystal, and the semilocal search for the defect's structures."]}}